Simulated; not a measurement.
{"material": "amorphous Sc₀.₆Zr₀.₄O₁.₇ on monolayer MoS₂", "family": "amorphous insulators on monolayer channels", "design": {"channel": "MoS2", "host": "Sc", "guest": "Zr", "share": 0.4, "nitrogen": 0}, "what": "one periodic stack of amorphous Sc₀.₆Zr₀.₄O₁.₇ and monolayer MoS₂, with two interfaces", "formula": "Mo12Sc26Zr17H8O77S24", "method": "A stack is periodic, with one perfect trigonal prismatic sheet of 12 formula units between the two faces of a film of the insulator. The film was melted and quenched alone by the learned potential PET-MAD, with every mass set to 25 u, and four hydrogens on each face, which extra anions balance (two H₂O in an oxide). Restraints kept it within 21 Å, the anions apart, and each hydrogen on an anion near its face. That potential, with D3's dispersion, laid the sheet on the film and set the stack's height. Then r²SCAN+rVV10 relaxed its atoms for up to about eight steps at Γ, and r²SCAN at one other k-point lined up the sheet and the film's middle by the potentials at their atoms. The insulator's edges are medians over 6 cells of the glass alone, which PET-MAD quenched and r²SCAN relaxed. They are from PBE0 with 1/ε∞ of exact exchange, in one snapshot of PET-MAD's zero-point and 300 K vibrations. The sheet is cut from the 2H crystal, as r²SCAN+rVV10 relaxes that. Its edges are the free sheet's in HSE06, each moved as spin–orbit coupling moves r²SCAN's. The code is our DFT code, but for the crystal, the spin–orbit shifts and the glass's ε∞, which are VASP's.", "check_against_measurements": {"summary": "This method failed its check, against 20 barriers for holes by photoemission on MoS₂ and WS₂ of one or more layers. A change of insulator was 1.31 eV off (root mean square), where 0.5 was allowed and predicting no change gives 1.28. The values were 1.0 eV off, and the worst, one each of TiO₂ and ZnO, 2.5 eV. Three changes of channel on silica were 0.95 eV off, against 0.57. Six conduction edges by internal photoemission were from 0.4 eV too low to 1.4 eV too high. These figures are from before hydrogen was tethered to the anions in the melt. The channel's gap, which the barrier for electrons subtracts, is unchecked, as are the density, the permittivity and the bonds.", "properties": {}}, "caveats": ["The barriers rest on the dipoles of the film's faces, which the potential and the assumed amount of hydrogen set, and the standard errors leave that out. The potential feels no long-range field, and nothing keeps a film unpolarised. So a stack's barriers are for the film's middle, between faces whose own can differ by 2 eV. An insulator that is grown on a sheet may meet it quite differently, and its screening of the sheet's gap isn't included.", "A stack has a gap if r²SCAN gives it over 0.3 eV at its one k-point. The others are averaged in, and the mean is unsound if they are the majority.", "By our own rule, a cell is partly crystallised if its cations' strongest Bragg peak is over half a perfect crystal's. Glassy ones have 0.15 to 0.4 of it, and some lie between.", "The hybrid's gaps of these glasses can miss those of real films by about 2 eV either way. Silica's is 9.9 eV against a measured 8.9 (Afanas'ev and Stesmans, 2000).", "The quick quench leaves defects in some films, such as molecules of water, or silicon with under four anions."], "this_stack": {"electron_barrier_ev": 2.773, "hole_barrier_ev": 0.775, "r2scan_gap_at_one_k_point_ev": 2.017}, "mean_of_all_stacks": {"electron_barrier_ev": 2.392, "hole_barrier_ev": 1.156, "percent_with_a_gap": 100.0}, "partly_crystallised": false, "strongest_bragg_peak_of_the_cations": 0.272, "closest_pair_across_without_hydrogen": {"atoms": "S–Sc", "angstrom": 2.79}, "hydrogens_on_no_anion": 0, "oxygens_with_two_or_more_hydrogens": 0, "quench_ps": 14.4, "structure_from_learned_potential": {"lattice_angstrom": [[11.0, 0.0, 0.0], [-5.5, 9.526, 0.0], [0.0, 0.0, 23.19]], "sites_fractional": [["Mo", 0.2054, 0.6862, 0.0713], ["S", 0.8719, 0.3527, 0.0037], ["S", 0.8717, 0.3529, 0.1379], ["Mo", 0.3732, 0.0219, 0.071], ["S", 0.0407, 0.6889, 0.0049], ["S", 0.037, 0.6853, 0.1376], ["Mo", 0.2032, 0.1866, 0.0712], ["S", 0.8735, 0.8544, 0.0036], ["S", 0.8707, 0.8533, 0.1379], ["Mo", 0.3711, 0.5214, 0.0696], ["S", 0.0388, 0.1869, 0.0037], ["S", 0.0376, 0.187, 0.1381], ["Mo", 0.542, 0.8541, 0.0692], ["S", 0.2032, 0.5202, 0.0032], ["S", 0.2047, 0.5196, 0.1378], ["Mo", 0.5382, 0.3526, 0.0709], ["S", 0.205, 0.0207, 0.0044], ["S", 0.2056, 0.0212, 0.1382], ["Mo", 0.7063, 0.6874, 0.0698], ["S", 0.3704, 0.3524, 0.0037], ["S", 0.3717, 0.3565, 0.137], ["Mo", 0.8727, 0.0209, 0.0707], ["S", 0.5395, 0.6865, 0.0022], ["S", 0.5408, 0.6868, 0.136], ["Mo", 0.7052, 0.187, 0.0708], ["S", 0.372, 0.8539, 0.0036], ["S", 0.3779, 0.8547, 0.1363], ["Mo", 0.8717, 0.5192, 0.0706], ["S", 0.5387, 0.1874, 0.0037], ["S", 0.5392, 0.1876, 0.1383], ["Mo", 0.0383, 0.8537, 0.0714], ["S", 0.7041, 0.5193, 0.0039], ["S", 0.705, 0.5207, 0.1371], ["Mo", 0.038, 0.3525, 0.0707], ["S", 0.7077, 0.0221, 0.003], ["S", 0.7054, 0.0201, 0.1374], ["O", 0.9923, 0.8195, 0.2797], ["O", 0.151, 0.1224, 0.5199], ["O", 0.8485, 0.2048, 0.6461], ["Sc", 0.4659, 0.8077, 0.675], ["Zr", 0.1739, 0.423, 0.7858], ["Sc", 0.4116, 0.8298, 0.2642], ["Sc", 0.5706, 0.198, 0.4889], ["O", 0.8364, 0.5398, 0.5626], ["Zr", 0.3969, 0.8993, 0.3904], ["Sc", 0.2024, 0.163, 0.8056], ["O", 0.6763, 0.6391, 0.5947], ["O", 0.4483, 0.1015, 0.4147], ["Zr", 0.8388, 0.3138, 0.7146], ["Zr", 0.6496, 0.8125, 0.4027], ["O", 0.6742, 0.9239, 0.6938], ["Zr", 0.8864, 0.4177, 0.3861], ["O", 0.4248, 0.2617, 0.4935], ["O", 0.4413, 0.9604, 0.6365], ["O", 0.7488, 0.3438, 0.789], ["O", 0.083, 0.1103, 0.4164], ["Sc", 0.4522, 0.4482, 0.4423], ["O", 0.0536, 0.1077, 0.3041], ["Zr", 0.3864, 0.0854, 0.6844], ["Zr", 0.4898, 0.219, 0.3295], ["O", 0.965, 0.8016, 0.6363], ["O", 0.1678, 0.9079, 0.3856], ["O", 0.0105, 0.5239, 0.4629], ["Sc", 0.6202, 0.6399, 0.7754], ["O", 0.3911, 0.5114, 0.7704], ["O", 0.9873, 0.3181, 0.3656], ["Sc", 0.036, 0.2169, 0.6721], ["O", 0.6122, 0.7259, 0.4877], ["O", 0.4634, 0.3258, 0.6269], ["Sc", 0.0069, 0.9441, 0.3498], ["O", 0.8072, 0.1432, 0.5375], ["O", 0.3565, 0.2706, 0.3815], ["Zr", 0.2598, 0.1017, 0.4437], ["O", 0.3896, 0.7623, 0.7525], ["O", 0.6333, 0.2402, 0.674], ["Zr", 0.8857, 0.3696, 0.529], ["Sc", 0.2067, 0.5266, 0.6332], ["Zr", 0.874, 0.546, 0.8172], ["O", 0.4189, 0.5995, 0.6532], ["O", 0.6673, 0.5204, 0.4468], ["Sc", 0.5393, 0.2122, 0.8049], ["Sc", 0.08, 0.7424, 0.4537], ["Zr", 0.968, 0.1173, 0.496], ["O", 0.2639, 0.7211, 0.3355], ["O", 0.5195, 0.8265, 0.3421], ["O", 0.4002, 0.2346, 0.7452], ["O", 0.3634, 0.171, 0.8563], ["O", 0.6777, 0.2871, 0.5658], ["Sc", 0.363, 0.6007, 0.3396], ["O", 0.6027, 0.5078, 0.7054], ["Sc", 0.3141, 0.271, 0.5671], ["Zr", 0.0833, 0.9271, 0.5661], ["O", 0.0414, 0.4818, 0.5849], ["Sc", 0.0121, 0.6374, 0.6247], ["O", 0.4238, 0.6572, 0.2535], ["O", 0.892, 0.1845, 0.7604], ["O", 0.966, 0.5015, 0.2938], ["O", 0.3212, 0.662, 0.5566], ["O", 0.6572, 0.5721, 0.2741], ["Sc", 0.4472, 0.4721, 0.2467], ["Sc", 0.7661, 0.6505, 0.5123], ["O", 0.6886, 0.3716, 0.348], ["O", 0.8076, 0.9837, 0.4477], ["O", 0.8084, 0.8014, 0.3663], ["O", 0.9493, 0.0122, 0.6833], ["Sc", 0.6532, 0.1134, 0.6112], ["O", 0.9122, 0.5512, 0.9004], ["O", 0.5784, 0.0896, 0.8646], ["O", 0.6516, 0.8493, 0.8125], ["Sc", 0.7258, 0.5863, 0.3609], ["O", 0.7871, 0.7807, 0.7266], ["O", 0.4479, 0.2936, 0.2623], ["Zr", 0.6803, 0.4435, 0.6323], ["Sc", 0.3316, 0.8514, 0.5432], ["O", 0.1256, 0.7636, 0.5607], ["O", 0.2203, 0.9364, 0.726], ["O", 0.6099, 0.8506, 0.5921], ["O", 0.0098, 0.9936, 0.7934], ["Sc", 0.4972, 0.9075, 0.8128], ["Sc", 0.6599, 0.945, 0.5127], ["O", 0.2174, 0.3347, 0.6258], ["O", 0.1869, 0.2662, 0.7348], ["O", 0.2471, 0.9584, 0.4995], ["O", 0.1587, 0.2944, 0.8452], ["O", 0.2806, 0.4137, 0.2976], ["O", 0.7617, 0.2972, 0.4522], ["O", 0.9973, 0.7167, 0.7704], ["Zr", 0.8215, 0.9781, 0.7652], ["Sc", 0.4944, 0.6385, 0.5663], ["Zr", 0.7802, 0.8492, 0.6385], ["Zr", 0.1398, 0.2724, 0.3533], ["O", 0.1929, 0.6846, 0.6706], ["Sc", 0.1919, 0.7358, 0.7598], ["Sc", 0.2082, 0.5289, 0.485], ["O", 0.9387, 0.6313, 0.3791], ["O", 0.4528, 0.02, 0.3088], ["O", 0.0737, 0.5336, 0.7996], ["Sc", 0.0828, 0.7093, 0.3081], ["O", 0.2207, 0.8042, 0.2397], ["O", 0.857, 0.496, 0.6794], ["O", 0.7086, 0.5714, 0.826], ["O", 0.051, 0.3249, 0.4983], ["O", 0.2467, 0.0693, 0.6166], ["O", 0.9022, 0.9626, 0.566], ["O", 0.5382, 0.5989, 0.3746], ["O", 0.528, 0.0236, 0.5331], ["O", 0.2934, 0.8202, 0.8412], ["O", 0.5515, 0.9176, 0.4401], ["O", 0.2753, 0.4758, 0.4131], ["O", 0.3692, 0.4595, 0.5203], ["Zr", 0.3912, 0.4016, 0.6968], ["O", 0.0711, 0.4084, 0.7015], ["O", 0.9545, 0.8034, 0.4908], ["Sc", 0.0131, 0.8744, 0.7243], ["O", 0.2731, 0.7502, 0.4558], ["O", 0.4984, 0.0508, 0.7572], ["H", 0.9888, 0.4445, 0.2698], ["H", 0.7006, 0.5299, 0.2517], ["H", 0.2107, 0.8758, 0.2201], ["H", 0.9427, 0.8214, 0.246], ["H", 0.6399, 0.1216, 0.8973], ["H", 0.3605, 0.1509, 0.8967], ["H", 0.2566, 0.8473, 0.8731], ["H", 0.8437, 0.5597, 0.9233]]}, "structure_after_r2scan": {"lattice_angstrom": [[11.0, 0.0, 0.0], [-5.5, 9.526, 0.0], [0.0, 0.0, 23.19]], "sites_fractional": [["Mo", 0.2367, 0.7064, 0.0709], ["S", 0.9033, 0.372, 0.0022], ["S", 0.904, 0.3733, 0.1373], ["Mo", 0.4045, 0.0407, 0.0716], ["S", 0.0722, 0.7077, 0.003], ["S", 0.0667, 0.7028, 0.1367], ["Mo", 0.2359, 0.2065, 0.0715], ["S", 0.905, 0.8736, 0.0028], ["S", 0.9031, 0.8728, 0.1378], ["Mo", 0.4036, 0.5419, 0.0698], ["S", 0.0714, 0.2061, 0.003], ["S", 0.069, 0.2068, 0.1382], ["Mo", 0.5721, 0.8735, 0.0699], ["S", 0.2366, 0.541, 0.0025], ["S", 0.2357, 0.5391, 0.1376], ["Mo", 0.5698, 0.3728, 0.0714], ["S", 0.2379, 0.0406, 0.0041], ["S", 0.2362, 0.0392, 0.1387], ["Mo", 0.7374, 0.7069, 0.0698], ["S", 0.4025, 0.3725, 0.0037], ["S", 0.4035, 0.3771, 0.1379], ["Mo", 0.9044, 0.0402, 0.0704], ["S", 0.5709, 0.7072, 0.0021], ["S", 0.5725, 0.7069, 0.1369], ["Mo", 0.7368, 0.2065, 0.0703], ["S", 0.4039, 0.8742, 0.0037], ["S", 0.4072, 0.8729, 0.138], ["Mo", 0.9035, 0.5389, 0.0692], ["S", 0.5692, 0.2067, 0.0036], ["S", 0.5717, 0.2073, 0.1387], ["Mo", 0.0703, 0.8726, 0.0708], ["S", 0.7338, 0.538, 0.0037], ["S", 0.7388, 0.5406, 0.1373], ["Mo", 0.0702, 0.3728, 0.0698], ["S", 0.7382, 0.0406, 0.0027], ["S", 0.7377, 0.0402, 0.1377], ["O", 0.9836, 0.813, 0.278], ["O", 0.1402, 0.1159, 0.5194], ["O", 0.8394, 0.2006, 0.6457], ["Sc", 0.454, 0.7999, 0.6761], ["Zr", 0.1656, 0.4189, 0.7859], ["Sc", 0.4069, 0.8273, 0.2664], ["Sc", 0.5615, 0.1938, 0.4895], ["O", 0.8261, 0.5341, 0.5628], ["Zr", 0.387, 0.8921, 0.392], ["Sc", 0.1924, 0.1572, 0.8053], ["O", 0.6652, 0.6327, 0.5956], ["O", 0.4403, 0.0959, 0.4147], ["Zr", 0.8289, 0.308, 0.7149], ["Zr", 0.6407, 0.8064, 0.4031], ["O", 0.6629, 0.9183, 0.6939], ["Zr", 0.8785, 0.4108, 0.3868], ["O", 0.4137, 0.256, 0.4931], ["O", 0.4285, 0.9513, 0.6357], ["O", 0.7398, 0.3373, 0.7898], ["O", 0.073, 0.103, 0.4157], ["Sc", 0.4424, 0.4413, 0.4428], ["O", 0.0507, 0.1049, 0.3035], ["Zr", 0.3762, 0.0791, 0.6839], ["Zr", 0.4822, 0.2126, 0.3305], ["O", 0.9549, 0.7962, 0.6358], ["O", 0.1594, 0.902, 0.3849], ["O", 0.0014, 0.5178, 0.4633], ["Sc", 0.6099, 0.6336, 0.7756], ["O", 0.3826, 0.5046, 0.7706], ["O", 0.9804, 0.3123, 0.3655], ["Sc", 0.0259, 0.2118, 0.6719], ["O", 0.6045, 0.72, 0.4879], ["O", 0.4525, 0.3192, 0.6268], ["Sc", 0.9992, 0.939, 0.3491], ["O", 0.7975, 0.1364, 0.5374], ["O", 0.3466, 0.264, 0.3811], ["Zr", 0.2496, 0.0939, 0.4436], ["O", 0.3767, 0.7515, 0.7539], ["O", 0.6216, 0.232, 0.6746], ["Zr", 0.8764, 0.3623, 0.5296], ["Sc", 0.1963, 0.5207, 0.6337], ["Zr", 0.8655, 0.5418, 0.817], ["O", 0.4092, 0.5935, 0.6536], ["O", 0.6581, 0.5147, 0.4476], ["Sc", 0.5294, 0.2056, 0.8034], ["Sc", 0.0707, 0.7351, 0.4548], ["Zr", 0.9576, 0.1113, 0.4954], ["O", 0.2557, 0.7155, 0.3351], ["O", 0.5096, 0.8199, 0.3428], ["O", 0.3895, 0.2272, 0.7447], ["O", 0.3529, 0.1602, 0.8551], ["O", 0.6681, 0.2802, 0.5661], ["Sc", 0.3531, 0.5948, 0.341], ["O", 0.5927, 0.4999, 0.706], ["Sc", 0.3031, 0.2644, 0.567], ["Zr", 0.0715, 0.9207, 0.5651], ["O", 0.0335, 0.4771, 0.5843], ["Sc", 0.0017, 0.6319, 0.6243], ["O", 0.4235, 0.6557, 0.2536], ["O", 0.8813, 0.1786, 0.7604], ["O", 0.9591, 0.4966, 0.2937], ["O", 0.3117, 0.6574, 0.5572], ["O", 0.664, 0.5706, 0.2729], ["Sc", 0.449, 0.4749, 0.2512], ["Sc", 0.7565, 0.646, 0.5134], ["O", 0.6799, 0.366, 0.3485], ["O", 0.7976, 0.9784, 0.4465], ["O", 0.7991, 0.7957, 0.3646], ["O", 0.9382, 0.0068, 0.6828], ["Sc", 0.6433, 0.1053, 0.6115], ["O", 0.9163, 0.5665, 0.9001], ["O", 0.57, 0.0852, 0.865], ["O", 0.6419, 0.8448, 0.8125], ["Sc", 0.719, 0.5808, 0.3627], ["O", 0.7756, 0.7746, 0.7262], ["O", 0.4472, 0.2944, 0.263], ["Zr", 0.67, 0.4364, 0.6325], ["Sc", 0.3226, 0.8476, 0.5471], ["O", 0.1129, 0.7557, 0.559], ["O", 0.209, 0.9301, 0.7255], ["O", 0.5984, 0.845, 0.5923], ["O", 0.9996, 0.989, 0.7925], ["Sc", 0.4857, 0.901, 0.8129], ["Sc", 0.6508, 0.9383, 0.513], ["O", 0.2073, 0.329, 0.6258], ["O", 0.1767, 0.2612, 0.7351], ["O", 0.2392, 0.952, 0.4993], ["O", 0.1508, 0.2902, 0.8454], ["O", 0.2746, 0.4109, 0.298], ["O", 0.7531, 0.2911, 0.4525], ["O", 0.9843, 0.7079, 0.768], ["Zr", 0.8108, 0.9721, 0.7647], ["Sc", 0.4846, 0.6329, 0.5669], ["Zr", 0.7691, 0.8431, 0.6384], ["Zr", 0.1339, 0.2673, 0.3536], ["O", 0.1841, 0.6807, 0.6699], ["Sc", 0.1811, 0.7312, 0.7595], ["Sc", 0.1989, 0.5246, 0.4858], ["O", 0.9309, 0.6259, 0.3793], ["O", 0.4471, 0.0159, 0.3088], ["O", 0.0629, 0.5279, 0.7995], ["Sc", 0.0747, 0.7041, 0.3085], ["O", 0.2181, 0.8055, 0.2402], ["O", 0.8469, 0.4891, 0.6789], ["O", 0.6996, 0.5658, 0.8268], ["O", 0.0418, 0.3186, 0.4981], ["O", 0.2371, 0.0615, 0.6154], ["O", 0.8884, 0.9534, 0.5647], ["O", 0.5295, 0.591, 0.3731], ["O", 0.519, 0.0183, 0.5329], ["O", 0.2824, 0.8211, 0.8407], ["O", 0.5403, 0.9078, 0.4409], ["O", 0.2673, 0.47, 0.4136], ["O", 0.3612, 0.455, 0.5206], ["Zr", 0.3816, 0.3953, 0.6969], ["O", 0.061, 0.4035, 0.7017], ["O", 0.9446, 0.7979, 0.4899], ["Sc", 0.0025, 0.8693, 0.7236], ["O", 0.2632, 0.7426, 0.4558], ["O", 0.486, 0.0416, 0.7562], ["H", 0.9852, 0.4391, 0.2717], ["H", 0.6905, 0.5058, 0.257], ["H", 0.2064, 0.8804, 0.2247], ["H", 0.8924, 0.7717, 0.2599], ["H", 0.663, 0.129, 0.8811], ["H", 0.3525, 0.1406, 0.8955], ["H", 0.2499, 0.8639, 0.8681], ["H", 0.8503, 0.5844, 0.9205]]}, "definitions": "The barrier for holes is the channel's valence edge less the insulator's, and that for electrons is the insulator's conduction edge less the channel's. By our own rule, the glass's valence edge passes over one filled level for every 20 anions, which in oxides usually puts it 0.2 to 0.7 eV under the highest, and with nitrogen can put it further. Its conduction edge passes over up to as many empty levels that are spread over fewer than ten atoms.", "run_times": ["r²SCAN and HSE06 on the channel in our DFT code, 2 runs (3 to 12 atoms): 8 to 30 s each on 16 vCPUs (AMD EPYC, Intel Xeon).", "melt, quench and vibrations of the glass with PET-MAD, 6 runs (108 atoms): 1,836 to 2,384 s each on 4 vCPUs (AMD EPYC).", "r²SCAN relaxation of the glass in our DFT code, 6 runs (108 atoms): 117 to 609 s each on 16 vCPUs (AMD EPYC, Intel Xeon).", "levels of the glass in our DFT code, once with HSE06 and twice with dielectric-dependent PBE0, 6 runs (108 atoms): 247 to 283 s each on 16 vCPUs (AMD EPYC).", "melt and quench of the film with PET-MAD, 16 runs (128 atoms): 1,323 to 2,330 s each on 4 vCPUs (AMD EPYC).", "relaxation of the sheet on the film with PET-MAD and D3, 16 runs (164 atoms): 304 to 668 s each on 4 vCPUs (AMD EPYC).", "r²SCAN+rVV10 relaxation of the stack in our DFT code, 16 runs (164 atoms): 57 to 151 s each on 16 vCPUs (AMD EPYC, Intel Xeon)."]}